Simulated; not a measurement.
{"material": "amorphous Hf₅₈Sr₂₉Al₇Zr₆ oxide", "nominal_atomic_percent": {"Al": 2.62, "Hf": 21.68, "O": 62.62, "Sr": 10.84, "Zr": 2.24}, "how_its_cells_were_made": "The learned potential PET-MAD-S 1.6 cooled 6 melts of about 99 atoms (starting temperature 4200 to 4500 K) at 93 to 99 K/ps, with its pressure corrected to DFT's, to 45% of their starting temperature, and then to 300 K in a few ps. VASP, in r²SCAN+rVV10 without spin, then relaxed each glass's atoms and volume at 0 K. Springs kept the hot anions from pairing. So fast a quench leaves more disorder than a real glass has, and the composition may really crystallise or unmix.", "cell": "Number 3 of 6. One cell's values scatter about the glass's.", "atoms_in_the_cell": {"Al": 2, "Hf": 21, "O": 62, "Sr": 11, "Zr": 3}, "structure": {"method": "A learned potential's quench, last relaxed in r²SCAN+rVV10 by our DFT code.", "cubic_cell_side_angstrom": 11.222, "positions_angstrom": {"Al": [[8.96, 1.18, 5.52], [6.82, 9.11, 2.08]], "Hf": [[5.92, 1.23, 1.97], [6.04, 2.14, 7.85], [3.78, 0.04, 7.43], [1.59, 8.04, 1.68], [8.73, 8.94, 5.21], [3.24, 8.08, 5.88], [1.23, 3.07, 1.41], [9.69, 8.88, 1.92], [10.3, 8.2, 8.62], [9.35, 1.89, 8.19], [2.32, 8.45, 9.17], [5.93, 8.73, 7.73], [8.26, 3.53, 3.38], [2.35, 5.89, 10.81], [7.35, 3.38, 10.99], [4.43, 9.43, 0.1], [10.92, 4.13, 9.35], [9.79, 5.26, 1.15], [1.32, 5.83, 7.14], [10.6, 1.08, 2.9], [10.47, 6.54, 4.2]], "O": [[8.82, 8.77, 9.65], [9.82, 8.96, 6.9], [10.79, 2.1, 9.56], [5.82, 7.98, 1.16], [3.11, 9.33, 1.62], [7.99, 9.34, 0.8], [7.89, 4.38, 1.56], [9.65, 2.32, 4.36], [0.45, 5.45, 5.29], [9.6, 5.11, 3.21], [2.62, 6.18, 1.6], [1.93, 3.8, 3.13], [5.97, 9.07, 9.92], [4.28, 1.42, 8.86], [5.93, 10.47, 2.6], [8.89, 6.82, 5.36], [0.62, 0.56, 4.33], [7.26, 4.56, 4.64], [9.65, 3.74, 7.78], [1.23, 7.62, 10.87], [5.9, 3.92, 7.08], [2.51, 6.32, 8.78], [1.54, 7.97, 7.01], [3.0, 10.11, 10.06], [5.8, 3.29, 9.61], [11.14, 6.81, 2.21], [9.03, 7.01, 0.67], [7.72, 1.87, 9.28], [7.87, 8.4, 3.28], [5.0, 0.35, 0.23], [6.89, 8.89, 5.93], [3.75, 7.57, 10.55], [6.71, 5.65, 10.69], [7.63, 1.66, 0.74], [6.98, 7.13, 8.46], [0.61, 4.71, 0.01], [5.48, 3.05, 0.95], [10.41, 8.62, 3.97], [4.5, 5.44, 3.62], [2.25, 7.7, 3.93], [4.74, 1.45, 6.31], [0.53, 9.47, 8.99], [3.57, 10.03, 5.44], [10.27, 0.95, 6.71], [4.97, 7.32, 6.45], [1.04, 1.11, 1.76], [1.2, 4.02, 7.95], [2.9, 5.83, 5.85], [1.96, 0.61, 7.22], [10.5, 3.03, 1.83], [0.25, 9.43, 1.24], [7.76, 1.78, 6.65], [4.36, 1.57, 3.12], [10.81, 6.2, 8.45], [2.28, 2.27, 11.1], [5.97, 10.78, 7.71], [3.7, 4.49, 10.69], [3.8, 9.07, 7.81], [9.24, 4.33, 10.56], [9.55, 10.85, 2.26], [8.58, 10.89, 4.88], [6.99, 1.97, 3.57]], "Sr": [[6.38, 6.78, 4.48], [0.92, 2.45, 5.96], [8.01, 5.25, 6.98], [7.43, 10.97, 10.37], [5.11, 3.29, 4.75], [2.77, 11.12, 3.25], [5.14, 5.53, 1.27], [4.99, 5.49, 8.72], [0.98, 0.15, 10.64], [6.08, 11.09, 5.02], [0.54, 10.25, 6.18]], "Zr": [[4.22, 2.37, 10.66], [7.33, 7.56, 10.61], [2.59, 5.63, 3.78]]}}, "density": {"method": "The volume that VASP's r²SCAN+rVV10 gave after the learned potential's quench.", "known_error": "It was 4% from the measured density (root mean square) in 45 oxide glasses and dense films.", "g_per_cm3": 7.09}, "thermal_conductivity": {"method": "Calculated by the harmonic theory of Allen and Feldman, in r²SCAN+rVV10 without spin, by our plane-wave PAW DFT code. That relaxed the cell's atoms again at its volume, to 0.003 eV/Å, and found its force constants by perturbation theory, at 500 eV and Γ. They were interpolated to 4×4×4 wavevectors, with the long-ranged forces of the Born charges. A mode's diffusivity sums its couplings to the others by the heat flux, and we gave that sum's delta function a Gaussian's standard deviation of 1 meV, which is four spacings of the lower half of the modes. The modes have Bose–Einstein statistics, and the structure is frozen at every temperature. Anharmonicity, the long free paths of sound waves, any electrons' heat and a film's interfaces are left out.", "known_error": "It usually reads low, and it failed its check on films. For about 55 bulk oxide glasses at room temperature, it gave a median 0.8 of the measured value, and 0.65 to 1.1 for eight in ten. About a quarter of those were measured as diffusivities, which we multiplied by our own heat capacities. For 19 oxide and nitride films the median was 0.8 too, but that range was 0.5 to 1.6, and it predicted the changes between one laboratory's films no better than assuming none. In–Zn and In–Ga–Zn oxides read 0.45 to 0.75, and no oxide of Hf or Zr could be checked. Other temperatures are nearly unchecked, and the cold values can be much lower still, as Si₃N₄'s was at 100 K.", "at_300_k_w_per_m_k": 0.696, "along_x_y_and_z_at_300_k_w_per_m_k": [0.674, 0.674, 0.741], "by_temperature_w_per_m_k": {"100 K": 0.371, "150 K": 0.496, "200 K": 0.587, "250 K": 0.651, "300 K": 0.696, "400 K": 0.753, "500 K": 0.784, "600 K": 0.802}}, "dielectric_response": {"method": "Perturbation theory in r²SCAN+rVV10 by our DFT code, on a shifted 2×2×2 mesh, with the ions' part from the harmonic modes at Γ. One soft mode can dominate that part in a cell.", "known_error": "These weren't themselves checked against measurements. In 356 oxide cells both constants were a median 2% above those of a method in VASP, whose static constant erred by about 25% against measured oxides. That one was 1.6 to 1.8 times too high for five of nine films with much La or Zr, and only 0.4 to 0.6 of the four highest measured constants, those of Nb₂O₅, SrTa₂O₆, LaLuO₃ and a bismuth borate.", "electronic_dielectric_constant": 3.78, "static_dielectric_constant": 16.0, "mean_born_charges_e": {"Al": 2.68, "Hf": 4.61, "O": -2.34, "Sr": 2.58, "Zr": 4.81}}, "run_times": ["r²SCAN+rVV10 relaxation, perturbation theory with a field and Allen–Feldman sums in our DFT code (99 atoms): 878 s on 16 vCPUs (AMD EPYC)."]}